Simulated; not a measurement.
{"formula": "CoSn3(PO4)4", "space_group": "Pm", "property": "relaxed structure and formation energy", "method": {"name": "r²SCAN+U (U = 2.3 eV on Co)", "program": "dft", "known_error": "On oxides and halides with a U in our tests, it missed measured formation enthalpies by 0.03 eV per atom and volumes by 1% on average. Its competing phases and elements may have used any of our builds. Put on one zero, their energies agreed within 0.13 meV per atom in nine of ten, but about one magnetic run in fifty ended in another state."}, "notes": ["A learned potential took the relaxation's first steps, and DFT finished it. No distortion of lower symmetry was looked for, except any that an order of spins or orbitals brings, so the crystal may be unstable against one.", "The values with spin–orbit coupling rest on a further run, with no atom moved and the spins started along c. All the others leave it out.", "The hull is built from a list of measured and predicted phases of these elements, in the same method. Most of those were relaxed by a learned potential and then loosely by DFT, which in a few left the potential's cell as it was.", "The energies of the metals with a U, and of O₂, F₂ and Cl₂, each have a shift that is fitted to measured formation enthalpies.", "A label such as Sn1 counts that element's sites, in the structure's order.", "The formation energy is relative to Co's fitted energy, grey Sn, black P (measured enthalpies usually start from red P or else from white P, which lies higher) and O₂'s fitted energy.", "Its gap is called direct or indirect in the zone of the magnetic cell, which is twice as large as the crystal's primitive cell and folds its bands.", "In our tests on oxides, the gap in r²SCAN with a U missed measured ones by 0.5 eV on average, and was about as often too wide as too narrow.", "r²SCAN+U can choose the wrong magnetic order, or give one to a crystal that really has none."], "caution": "Some of these results are doubtful; see the notes after them.", "structure": {"cell": {"a": 4.999, "b": 6.038, "c": 10.146, "beta": 89.97}, "sites": [["Co", "1a", 0.0371, 0, -0.0019], ["Sn", "1a", 0.3701, 0, 0.4882], ["Sn", "1b", 0.5318, 0.5, 0.0586], ["Sn", "1b", 0.8734, 0.5, 0.5595], ["P", "1a", 0.5638, 0, 0.1834], ["P", "1a", 0.7811, 0, 0.6816], ["P", "1b", 0.0988, 0.5, 0.8825], ["P", "1b", 0.3521, 0.5, 0.3494], ["O", "1a", 0.0559, 0, 0.613], ["O", "1a", 0.2672, 0, 0.1623], ["O", "1a", 0.6305, 0, 0.3329], ["O", "1a", 0.8108, 0, 0.8279], ["O", "1b", 0.156, 0.5, 0.7387], ["O", "1b", 0.2609, 0.5, 0.2048], ["O", "1b", 0.6508, 0.5, 0.3572], ["O", "1b", 0.7947, 0.5, 0.9092], ["O", "2c", 0.24, 0.3016, 0.9553], ["O", "2c", 0.2209, 0.296, 0.4199], ["O", "2c", 0.6055, 0.1929, 0.6214], ["O", "2c", 0.7092, 0.2011, 0.1152]], "relaxed_in": "r²SCAN+U (U = 2.3 eV on Co)", "before_relaxation": {"source": "a calculated one from the Materials Project", "space_group": "Pm", "cell": {"a": 5.112, "b": 6.174, "c": 10.439, "beta": 90.67}, "sites": [["Co", "1a", 0, 0, 0], ["Sn", "1a", 0.3929, 0, 0.4867], ["Sn", "1b", 0.4906, 0.5, 0.0586], ["Sn", "1b", 0.8992, 0.5, 0.5554], ["P", "1a", 0.5282, 0, 0.1761], ["P", "1a", 0.8133, 0, 0.6748], ["P", "1b", 0.0489, 0.5, 0.8907], ["P", "1b", 0.3709, 0.5, 0.3547], ["O", "1a", 0.0911, 0, 0.6161], ["O", "1a", 0.2346, 0, 0.1588], ["O", "1a", 0.6107, 0, 0.321], ["O", "1a", 0.8258, 0, 0.8188], ["O", "1b", 0.1097, 0.5, 0.7505], ["O", "1b", 0.2609, 0.5, 0.2154], ["O", "1b", 0.665, 0.5, 0.3582], ["O", "1b", 0.7482, 0.5, 0.9117], ["O", "2c", 0.1888, 0.3049, 0.9635], ["O", "2c", 0.2441, 0.2999, 0.4266], ["O", "2c", 0.6428, 0.1909, 0.6118], ["O", "2c", 0.669, 0.1974, 0.1073]]}}, "values": {"formation_energy_eV_per_atom": -2.11, "energy_above_hull_meV_per_atom": 108, "band_gap_eV": 1.33, "gap_is_direct": false, "least_direct_gap_eV": 1.49, "density_g_per_cm3": 4.31, "volume_Å3_per_atom": 12.76, "magnetic_order": "antiferromagnetic", "kind_of_order_is_decided_in_this_method": true, "net_moment_μB_per_formula_unit": 0.0, "formation_energy_with_spin_orbit_eV_per_atom": -2.107, "band_gap_with_spin_orbit_eV": 1.33, "dimensions_of_bonding": 3, "is_polar": true, "nearest_neighbours_Å": {"P–O": 1.49, "Sn–O": 2.01, "Co–O": 2.03}, "neighbours": {"Co": "6 O at 2.03 to 2.36 Å", "Sn1 and Sn2": "6 O at 2.01 to 2.16 Å", "Sn3": "6 O at 2.30 to 2.56 Å [SnO₆ octahedron, uneven bonds, angles 58 to 103°]", "P1, P2, P3 and P4": "4 O at 1.49 to 1.58 Å", "O1, O3, O6 and O8": "1 P at 1.54 to 1.55 Å and 1 Sn at 2.01 to 2.04 Å (P–O–Sn 120 to 168°)", "O2 and O4": "1 P at 1.49 to 1.50 Å and 1 Co at 2.03 to 2.07 Å (P–O–Co 133 to 152°)", "O5 and O7": "1 P at 1.49 to 1.50 Å and 1 Sn at 2.30 to 2.33 Å (P–O–Sn 122 to 131°)", "O9 and O12": "1 P at 1.57 to 1.58 Å, 1 Co at 2.13 to 2.36 Å and 1 Sn at 2.09 to 2.16 Å", "O10": "1 P at 1.57 Å and 2 Sn at 2.06 and 2.56 Å", "O11": "1 P at 1.58 Å and 2 Sn at 2.14 and 2.37 Å"}, "shortest_distances_of_other_pairs_Å": {"Co–Sn": 3.95, "Sn–Sn": 3.97}, "lowest_mixture_of_other_formulas": [{"formula": "Sn5(PO4)6", "space_group": "R-3", "share_of_atoms": 0.486, "formation_energy_eV_per_atom": -2.275, "structure_is_by_analogy": true}, {"formula": "SnPO4", "space_group": "P2_1/c", "share_of_atoms": 0.333, "formation_energy_eV_per_atom": -2.233, "structure_is_by_analogy": true}, {"formula": "Co3(PO4)2", "space_group": "P2_1/c", "share_of_atoms": 0.181, "formation_energy_eV_per_atom": -2.041, "structure_is_from": "the Materials Project"}], "energy_above_that_mixture_meV_per_atom": 108}, "notes_on_the_results": {"notes": ["Through its 6 O, Co shares an edge with 1 P, and corners with 4 Sn and 4 P. Through their 6 O, Sn1 and Sn3 each share an edge with 1 P, and corners with 4 Sn (Sn–O–Sn 119 to 125°) and 4 P. Through its 6 O, Sn2 shares an edge with 1 P, and corners with 4 Co and 4 P. Through its 4 O, each P shares edges with 0 to 1 Co and 0 to 1 Sn, and corners with 0 to 2 Co and 2 to 4 Sn.", "No other structure of this formula was found to lie lower.", "Occupations of the d shells' natural orbitals, out of 1 for each spin, with U = 2.3 eV on Co: Co, majority 1.00 × 4, 0.99 and minority 1.00 × 2, 0.11, 0.06, 0.03.", "The electrons with a U may settle in several states, and this is the lowest that a search found in this cell."]}, "run_times": {"relaxation_and_ground_state": ["The learned potential PET-OMat, first guess at the structure, which DFT may not use (24 atoms): 9 s on 4 vCPUs (Intel Xeon).", "r²SCAN+U single point, 18 runs (spin-polarised): from 11 s (48 atoms, 16 k-points, light settings) to 45 s (48 atoms, 64 k-points) on 16 vCPUs (AMD EPYC), summing to 5.8 min.", "r²SCAN+U single point, 4 runs (24 atoms): from 15 s (36 k-points, light settings) to 51 s (36 k-points, spin-polarised) on 4 vCPUs (AMD EPYC), summing to 2.1 min.", "r²SCAN+U search for the lowest filling of the orbitals, 2 runs (spin-polarised, light settings): 56 s (48 atoms, 4 k-points) and 2.9 min (24 atoms, 8 k-points) on 4 vCPUs (AMD EPYC).", "r²SCAN+U relaxation (24 atoms, 36 k-points, spin-polarised, 9 steps): 35 s on 16 vCPUs (AMD EPYC).", "r²SCAN+U single point with band energies, 4 runs (48 atoms, spin-polarised): from 28 s (12 k-points, bands at 12 k-points) to 98 s (64 k-points, bands at 43 k-points) on 16 vCPUs (AMD EPYC), summing to 4.6 min.", "r²SCAN+U+SOC single point with band energies (48 atoms, 12 k-points, bands at 12 k-points): 71 s on 16 vCPUs (AMD EPYC).", "Together these used 3.6 vCPU-hours."]}}